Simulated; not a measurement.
{"formula": "Sr6TeSe2S3", "space_group": "C2/m", "property": "spin–orbit splittings at the band edges", "method": {"name": "r²SCAN with spin–orbit coupling", "program": "dft", "known_error": "In our tests on 11 semiconductors with no atom heavier than tellurium, r²SCAN's split-off energies were typically 5% under the measured ones (in Carrier and Wei, arXiv:cond-mat/0403409), while its gaps are usually too narrow, and its spin splittings have had only one test against measurement (Sakano et al., arXiv:1205.3005)."}, "notes": ["The bands, and so the gap, were made self-consistent with spin–orbit coupling, with no atom moved.", "The crystal has an inversion, which with time reversal keeps every level twofold, so no band's spins are split.", "Coordinates of k are in the reciprocal axes of the conventional cell.", "The remaining notes are on the crystal's structure and ground state.", "The gap in r²SCAN+rVV10 is typically 20 to 30% too narrow, by our tests.", "With spin–orbit coupling a gap in r²SCAN+rVV10 is usually too narrow, so it needn't be nearer the real one than the gap without."], "caution": "Some of these results are doubtful; see the notes after them.", "structure": {"cell": {"a": 19.126, "b": 4.38, "c": 8.785, "beta": 103.4}, "sites": [["Sr", "4i", 0.1659, 0, 0.5874], ["Sr", "4i", 0.1728, 0, 0.0819], ["Sr", "4i", 0.4981, 0, 0.2666], ["Te", "2a", 0, 0, 0], ["Se", "4i", 0.3329, 0, 0.6651], ["S", "2c", 0, 0, 0.5], ["S", "4i", 0.3334, 0, 0.1686]], "relaxed_in": "r²SCAN+rVV10", "starting_structure": "a calculated one from the Alexandria database"}, "values": {"r²SCAN_gap_without_the_coupling_eV": 2.3, "r²SCAN_gap_with_the_coupling_eV": 2.18, "valence_top_at": "Γ", "conduction_bottom_at": "zone-boundary point k = (1, 0, 0)", "valence_spin_splitting_meV": 0, "valence_spin_splitting_coefficient_α_eV_Å": 0, "conduction_spin_splitting_meV": 0, "conduction_spin_splitting_coefficient_α_eV_Å": 0}, "ground_state": {"method": "r²SCAN+rVV10", "program": "dft", "energy_above_hull_meV_per_atom": 27, "magnetic_order": "none"}, "notes_on_the_results": {"notes": ["Without the coupling, the valence edge at Γ has three levels within 331 meV. With it, the second pair of levels there lies 231 meV lower than the first, and the third 632 meV lower. The closest fit to one threefold level has a split-off energy of 461 meV. That doesn't count as a value, since levels so far apart may be unrelated, and fit by chance.", "Without the coupling, the conduction edge isn't a threefold level that lies clear of the other bands, so it gets no split-off energy."]}, "run_times": {"this_property": ["r²SCAN single point, 2 runs (12 atoms): 12 s (36 k-points) and 26 s (120 k-points) on 4 vCPUs (AMD EPYC).", "r²SCAN single point with band energies (12 atoms, 36 k-points, bands at 64 k-points): 11 s on 16 vCPUs (AMD EPYC).", "r²SCAN single point with band energies (12 atoms, 36 k-points, bands at 32 k-points): 22 s on 4 vCPUs (AMD EPYC).", "r²SCAN+SOC single point with band energies (12 atoms, 36 k-points, with a search for the band edges over many further k-points): 19 s on 16 vCPUs (AMD EPYC).", "Together these used 12 vCPU-minutes."]}}